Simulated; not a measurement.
{"title": "Diffusion of Os through hexagonal NbN, by Nb vacancies", "series": ["Guests in hexagonal NbN, on the Nb site", "Os in conducting nitrides, on a metal's site"], "method": "Plane-wave PAW DFT in our DFT code, in a neutral periodic cell of the ideal crystal, of fixed size, at 0 K, with no zero-point energy or spin–orbit coupling. The learned potential PET-OMat-S 1.0 proposed starting structures, and gives none of the values. r²SCAN relaxed them with quicker settings: a 2×2×2 k-mesh, a smearing of 0.2 eV, coarser grids, larger cores for a host's late metals, and plane waves that fade out around 390 eV. r²SCAN's energies are single points at those structures, on a 6×6×6 mesh (interpolated from a coarser one) with that cutoff at 570 eV and a search for lower electronic and magnetic states, and are extrapolated from a smearing of 0.1 eV to none. PBEsol, RPBE and optB86b-vdW gave single points on the coarse mesh, with spin only where r²SCAN has moments and with those structures stretched to each one's own lattice, and take r²SCAN's correction for the mesh.", "search": "The potential found 15 forms and tried 86 paths between them. r²SCAN then made 13 relaxations, screened the saddles that could matter by single points, and made 11 climbing-image elastic bands, from bent starts. No saddle's vibrations were calculated. The search allows one vacancy, within 5.2 Å of the guest, and at most one host atom on a wrong site, so it leaves out clusters of vacancies. This is diffusion through the perfect lattice, while in a real film grain boundaries are often much faster.", "definitions": "The migration barrier is the highest saddle of the lowest path found on which the guest can travel without end, over the defect's lowest form. The pair has to travel as a whole, so the vacancy must also get round the guest, or leave it and come back. A binding energy is positive where the two attract. The activation energies are the highest saddle over the lone guest on its site, with and without the cost of making the vacancy, and hold at low temperature while few guests are paired. But where a vacancy costs less than the binding energy, most guests on these sites are paired in equilibrium, so the one with equilibrium vacancies counts from the pair, and equals the migration barrier. Clusters aren't allowed for. A guest that prefers another sort of site has to pay that difference too. A removed host atom goes to a reservoir at either of two limits. Each is where the host meets that pure element (body-centred cubic Nb; N₂ gas) or, if that comes first, where the other element's vacancies cost nothing. Each method has its own limits, which are named as in r²SCAN. These are outer bounds, which ignore antisites, the host's other compounds and any that the guest would form. A relaxation volume is by how much the defect would swell the crystal at a fixed shape (which the bulk modulus also assumes), and directions are on the conventional cell's three axes.", "known_errors": "Against measurements, the main method's activation energies with equilibrium vacancies, taken at a pure element's chemical potential or midway between the two and not at these records' narrower limits, were 51% off on average (2.25 eV, and at worst 101% too high, for Mo in MoSi₂) for 10 cases in TiC, ZrC, NbC, NiAl, MoSi₂, TiSi₂, CoSi₂ and TiN, and 9 were too high. That misses our mark for the values. The other functionals erred alike. The cell's size and the search's limits explain a part. The rest, which wasn't tested, is probably that real samples are off stoichiometry, and diffuse by clusters of defects or along boundaries. So diffusion in a real film may be many decades faster. The barrier wasn't checked apart from the other terms. In tests, a final mesh 1.6 times as dense moved 9 barriers by 0.01 eV on average (0.4% of their size, and 0.03 eV at most), and 21 vacancies' formation energies by 0.03 eV on average (1.4% of their size, and 0.13 eV at most). Cells of twice the size moved 14 barriers by 0.09 eV on average (3.0% of their size, and 0.39 eV at most), and 12 vacancies' formation energies by 0.07 eV on average (2.3% of their size, and 0.29 eV at most). VASP in our DFT code's place moved 7 barriers by 0.01 eV on average (0.3% of their size, and 0.02 eV at most), and 4 vacancies' formation energies by 0.01 eV on average (0.3% of their size, and 0.02 eV at most). The search can miss a lower path or form. Of 53 routes that a test searched again, twice as hard and with other potentials, 4 ended with a saddle or a resting form over 0.1 eV lower, and 2 with one that much higher, by up to 23% of the barrier. Binding energies are less sure in proportion. The denser mesh moved 7 of them by 0.03 eV on average (9% of their size, and 0.06 eV at most), and the larger cells moved 10 by 0.04 eV (10%, and 0.14 eV at most).", "host": {"name": "hexagonal NbN", "structure": "WC type", "space_group": "P-6m2 (187)", "r²SCAN lattice constants, Å": [2.953, 2.953, 2.876], "r²SCAN bulk modulus, GPa": 332, "supercell": "128 sites, at least 11.5 Å from their images", "formation energy, eV per atom": {"r²SCAN": -1.33, "PBEsol": -1.33, "RPBE": -0.95, "optB86b-vdW": -1.34}, "r²SCAN mean Bader charges, e": {"Nb": 1.59, "N": -1.59}, "r²SCAN chemical potentials, in eV from the pure elements'": {"Nb-rich": {"Nb": 0.0, "N": -2.66}, "N-rich": {"Nb": -2.66, "N": 0.0}}}, "values": {"migration barrier, eV": {"r²SCAN": 3.46, "PBEsol": 3.66, "RPBE": 3.48, "optB86b-vdW": 3.59}, "vacancy's formation energy, eV": {"against pure Nb": {"r²SCAN": 3.69, "PBEsol": 3.69, "RPBE": 3.07, "optB86b-vdW": 3.71}, "Nb-rich": {"r²SCAN": 3.69, "PBEsol": 3.69, "RPBE": 3.07, "optB86b-vdW": 3.71}, "N-rich": {"r²SCAN": 1.03, "PBEsol": 1.03, "RPBE": 1.17, "optB86b-vdW": 1.04}}, "activation energy with equilibrium vacancies, eV": {"Nb-rich": {"r²SCAN": 5.82, "PBEsol": 6.02, "RPBE": 5.16, "optB86b-vdW": 5.96}, "N-rich": {"r²SCAN": 3.46, "PBEsol": 3.66, "RPBE": 3.48, "optB86b-vdW": 3.59}}, "binding energy of the lowest pair, eV": {"r²SCAN": 1.34, "PBEsol": 1.33, "RPBE": 1.39, "optB86b-vdW": 1.34}, "activation energy at a fixed concentration of vacancies, eV": {"r²SCAN": 2.13, "PBEsol": 2.33, "RPBE": 2.09, "optB86b-vdW": 2.25}, "r²SCAN binding energy of a pair 5.11 Å apart, partly with the quicker settings, eV": -0.03, "the path's highest hop that moves the guest": {"in which": "the guest moves 3.02 Å", "its top over the lowest pair, eV": {"r²SCAN": 3.39, "PBEsol": 3.47, "RPBE": 3.22, "optB86b-vdW": 3.35}}, "directions": "That barrier is for travel within the (0 0 1) plane or any equivalent. A vacancy that goes further than 5.2 Å from the guest wasn't tried, and might open more directions at that barrier.", "migration barrier in all three dimensions (an upper bound), eV": {"r²SCAN": 4.25, "PBEsol": 4.16, "RPBE": 4.09, "optB86b-vdW": 4.11}, "agreement": "r²SCAN, PBEsol, RPBE and optB86b-vdW put the migration barrier from 3.46 to 3.66 eV, a spread of 6% of r²SCAN's value."}, "rates": {"about": "Each is log₁₀ of a rate in s⁻¹, as ν exp(−E/kT) with that functional's energy. ν is 4.1 THz, the frequency in a sine-shaped well of the limiting hop's r²SCAN height, length and mass. That leaves out the entropy and the number of equivalent hops, which can add two or more decades, and an error of 0.1 eV is 0.75 decades at 400 °C.", "one pair's passages over the highest saddle": {"100 °C": {"r²SCAN": -34.2, "PBEsol": -36.8, "RPBE": -34.4, "optB86b-vdW": -35.8}, "400 °C": {"r²SCAN": -13.3, "PBEsol": -14.8, "RPBE": -13.4, "optB86b-vdW": -14.2}, "800 °C": {"r²SCAN": -3.7, "PBEsol": -4.6, "RPBE": -3.7, "optB86b-vdW": -4.2}}}, "the lowest form, in r²SCAN": {"form": "The guest lies off the sites, 1.44 Å from the nearest. Empty sites: Nb (1.4 Å from the guest), Nb (1.4 Å from the guest).", "guest's nearest atoms' distances, Å": {"N": [1.93, 1.93, 1.93]}, "guest's Bader charge, e": 0.61, "guest's Bader volume, Å³": 19.2, "guest's moment, μB": 0.0, "relaxation volume, Å³": -3.3, "atoms around the guest (x y z from it, Å)": "N 1.67 -0.96 0.00; N -1.67 -0.96 0.00; N 0.00 1.93 0.00; Nb -1.44 2.54 -1.45; Nb -1.44 2.54 1.45; Nb -2.92 -0.02 -1.45; Nb -2.92 -0.02 1.45; Nb 1.45 2.54 -1.45; Nb 1.45 2.54 1.45; Nb 2.92 -0.02 -1.45; Nb 2.92 -0.02 1.45; Nb 1.48 -2.52 -1.45; Nb 1.48 -2.52 1.45; Nb -1.48 -2.52 1.45; Nb -1.48 -2.52 -1.45; N -2.95 1.70 0.00; N 2.95 1.70 0.00; N 0.00 -3.40 0.00; N 0.00 1.81 -2.96; N 0.00 1.81 2.96; N -1.57 -0.91 -2.96; N 1.57 -0.91 -2.96"}, "the highest saddle, in r²SCAN": {"on a hop in which": "an atom of Nb moves 2.79 Å", "that atom's nearest atoms' distances, Å": {"N": [1.95, 1.95, 2.52, 2.52, 2.53]}, "guest's nearest atoms' distances, Å": {"N": [2.15, 2.15, 2.15, 2.15, 2.52, 2.53], "Nb": [2.74, 2.74]}, "guest's Bader charge, e": 0.6, "guest's Bader volume, Å³": 15.3, "guest's moment, μB": 0.62, "relaxation volume, Å³": -2.4, "atoms around the guest (x y z from it, Å)": "N 0.23 1.59 -1.43; N -1.26 -1.00 -1.43; N 0.23 1.59 1.43; N -1.26 -1.00 1.43; N 1.69 -0.97 1.60; N 1.69 -0.97 -1.61; Nb -1.24 2.44 0.00; Nb -2.74 -0.14 0.00; Nb 0.24 -0.14 2.87; Nb 0.24 -0.14 -2.87; Nb 1.73 2.35 0.00; Nb -1.17 -2.68 0.00; Nb 2.64 -1.52 0.00; N -2.73 1.58 1.44; N -2.73 1.58 -1.44"}, "path": {"about": "Energies here are r²SCAN's with the quicker settings, over form A, which is the lowest with the final ones. These hops can be repeated without end, and each round advances the guest by 2.56 Å along [2 1 0] on average.", "forms": {"A": {"energy, eV": 0.0, "form": "The guest lies off the sites, 1.44 Å from the nearest. Empty sites: Nb (1.4 Å from the guest), Nb (1.4 Å from the guest)."}, "B": {"energy, eV": 0.89, "form": "The guest is on a site of Nb, 0.04 Å from its centre. Empty site: Nb (3.0 Å from the guest)."}}, "hops": [{"from": "B", "to": "B", "in which": "an atom of Nb moves 2.79 Å", "top, eV": 3.45}, {"from": "B", "to": "B", "in which": "an atom of Nb moves 2.83 Å", "top, eV": 3.16}, {"from": "B", "to": "B", "in which": "the guest moves 3.02 Å", "top, eV": 3.4}]}, "run_times": ["r²SCAN relaxation of the perfect supercell, in our DFT code (128 atoms): 78 s on 16 vCPUs (AMD EPYC).", "r²SCAN single points at the full cutoff, on the fine mesh with a search for lower electronic states, and on the coarse mesh, in our DFT code, 8 runs (127 to 128 atoms): 37 to 116 s each on one H100.", "single points in PBEsol, RPBE, optB86b-vdW, in our DFT code, 4 runs (127 to 128 atoms): 13 to 154 s each on one H100.", "relaxations of a reference crystal or molecule in each functional, in our DFT code, 8 runs (1 to 2 atoms): 7 to 24 s each on 8 vCPUs (AMD EPYC).", "a search for forms and paths with the learned potential PET-OMat-S 1.0, which only proposes structures (127 atoms): 1,256 s on 8 vCPUs (AMD EPYC).", "a stretch of the search for the lowest path, which is many r²SCAN relaxations and elastic bands, in our DFT code (127 atoms): 1,123 s on one H100.", "a search for single sites' forms with the learned potential PET-OMat-S 1.0, which only proposes structures, 2 runs (127 to 128 atoms): 58 to 329 s each on 4 vCPUs (AMD EPYC, Intel Xeon).", "r²SCAN relaxations of one site, in our DFT code, 2 runs (127 to 128 atoms): 106 to 883 s each on 8 vCPUs (AMD EPYC, AMD EPYC 9755)."]}